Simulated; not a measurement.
{"formula": "NiCoGaO4", "space_group": "P4_122", "property": "a calculation that gave no result", "of": {"calculation": "the dielectric response"}, "method": {"name": "the dielectric response, for the crystal as relaxed in r²SCAN+U (U = 2.4 eV on Ni and 2.3 eV on Co)", "program": "dft"}, "notes": ["Perturbation theory here doesn't take r²SCAN+U with spin. So this calculation moves atoms for the vibrations and the Born charges, and takes the electronic permittivity from HSE06, or failing that from PBEsol. It also repeats the whole in PBEsol, for comparison.", "The remaining notes are on the crystal's structure and ground state.", "In our tests on oxides of divalent Mn or Ni, the gap in r²SCAN with a U was mostly too narrow, by up to 1.8 eV.", "r²SCAN+U can choose the wrong magnetic order, or give one to a crystal that really has none."], "structure": {"cell": {"a": 5.779, "c": 8.102}, "sites": [["Ni", "4a", 0, 0.2489, 0], ["Co", "4b", 0.5, 0.2518, 0], ["Ga", "4c", 0.2533, 0.2533, 0.375], ["O", "8d", 0.0173, 0.264, 0.748], ["O", "8d", 0.2631, 0.486, 0.9868]], "relaxed_in": "r²SCAN+U (U = 2.4 eV on Ni and 2.3 eV on Co)", "starting_structure": "a guess, made by putting other elements into another crystal's structure, and relaxing or resizing it with learned potentials"}, "ground_state": {"method": "r²SCAN+U", "program": "dft", "energy_above_hull_meV_per_atom": 0, "magnetic_order": "antiferromagnetic"}, "notes_on_the_results": {"notes": ["With an atom moved, the magnetic atoms' orbitals changed their filling, so the response couldn't be followed."]}, "run_times": {"this_calculation": ["r²SCAN+U single point with Berry-phase polarisation (56 atoms, 4×4×4 k-mesh, spin-polarised): 3.4 min on 16 vCPUs (AMD EPYC)."]}}